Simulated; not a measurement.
{"formula": "Sc2Cu6Al", "space_group": "P-3m1", "property": "orbital make-up of the electronic states", "method": {"name": "r²SCAN, with Löwdin's projections of the states", "program": "our DFT code", "known_error": "In our tests on 61 crystals, our DFT code and VASP agreed within 0.05 eV on a centre and 1 point on a share nine times in ten, but another choice of orbitals often changes a share by 10 to 60% of itself, and typically moves a centre by 0.1 eV, or by 0.3 for an early metal's d and 0.7 for a metal's p."}, "notes": ["Our DFT code projects the states on free atoms' orbitals, made orthogonal by Löwdin's method, and our own script averages over energy, so counts and shares are approximate.", "A shell's centre is the mean energy of the middle 80% of its filled states, over all its element's atoms, and its marks are the means around their 10% and 90% points. Its count includes its share of the bonds, so a formally empty shell has one too.", "Energies are from the Fermi level, and states are counted down to −12 eV, or −17 for Sc 3d and Al 3p. A shell may have gaps between its marks, so its centre is a mean and needn't be a level. Weight in a distant band can pull a mark far out, and the centre too.", "Densities of states are of both spins, and are converged to about 5%, except beside narrow peaks and in dips. Those at the Fermi level are averaged over about 0.1 eV, so beside a steep edge they take in its tail.", "The rest of the states lies in shells that aren't named, such as most elements' outer s, or in no orbital, as between the atoms. Most metals' empty p shells aren't projected on, so their neighbours' counts and shares take in part of that weight.", "The d shell of Sc is wide enough to take in part of the neighbours' states, so its weight in the filled states and at the Fermi level can be too high."], "structure": {"cell": {"a": 5.174, "c": 5.61}, "sites": [["Sc", "2d", "1/3", "2/3", 0.146], ["Cu", "6i", 0.1765, 0.8235, 0.6645], ["Al", "1a", 0, 0, 0]], "relaxed_in": "r²SCAN", "starting_structure": "a calculated one from the Alexandria database"}, "values": {"filled_shells": {"Sc 3d": {"electrons_per_atom": 1.9, "centre_eV": -2.11, "lower_mark_eV": -5.0, "upper_mark_eV": -0.2}, "Cu 3d": {"electrons_per_atom": 9.7, "centre_eV": -3.32, "lower_mark_eV": -4.4, "upper_mark_eV": -2.2}, "Al 3p": {"electrons_per_atom": 3.0, "centre_eV": -3.05, "lower_mark_eV": -5.9, "upper_mark_eV": -0.6}}, "states_at_the_fermi_level_per_eV_per_atom": 0.44, "mean_states_per_eV_per_atom_in_ranges_from_the_fermi_level": {"−1.5 to 0 eV": 0.46, "−0.3 to 0 eV": 0.53, "0 to 0.3 eV": 0.43, "0 to 1.5 eV": 0.61}, "shares_at_the_fermi_level_percent": {"Sc 3d": 42, "Cu 3d": 15, "Al 3p": 11, "the rest": 32}, "states_at_the_fermi_level_per_eV_per_atom_of_its_element": {"Sc 3d": 0.83, "Cu 3d": 0.1, "Al 3p": 0.43}}, "ground_state": {"method": "r²SCAN", "program": "our DFT code", "energy_above_hull_meV_per_atom": 74, "magnetic_order": "none"}, "notes_on_the_results": {"notes": ["Within 1.5 eV of the Fermi level the density of states, per eV and atom and averaged over about 0.1 eV, is highest (0.86) at +1.00 eV. Within 1.5 eV of the Fermi level it is lowest (0.34) at −1.40 eV.", "The remaining notes are on the crystal's structure and ground state.", "The crystal's relaxation began in space group C2/m with 9 atoms in the primitive cell, and ended within 0.03 Å of the higher symmetry of space group P-3m1."]}, "run_times": {"this_property": ["Our DFT code, r²SCAN single point with density of states (9 atoms, 448 k-points, 2,700-point k-mesh for the density of states): 68 s on 16 vCPUs (Intel Xeon)."]}}